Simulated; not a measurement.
{"formula": "CsRbK2H4", "space_group": "I4/mmm", "property": "relaxed structure and formation energy", "method": {"name": "r²SCAN+rVV10", "program": "dft"}, "notes": ["A learned potential took the relaxation's first steps, and DFT finished it. No distortion of lower symmetry was looked for, except any that an order of spins or orbitals brings, so the crystal may be unstable against one.", "The hull is built from a list of measured and predicted phases of these elements, in the same method. Most of those were relaxed by a learned potential and then loosely by DFT, which in a few left the potential's cell as it was.", "The formation energy leaves out zero-point energy, which matters with so much hydrogen.", "A label such as H1 counts that element's sites, in the structure's order.", "The formation energy is relative to bcc Cs, bcc Rb, bcc K and H₂ molecules.", "Our list of phases has no other structure of this formula, so none was compared.", "The gap in r²SCAN+rVV10 is typically 20 to 30% too narrow, by our tests."], "values": {"formation_energy_eV_per_atom": -0.268, "energy_above_hull_meV_per_atom": 31, "cohesive_energy_eV_per_atom": 1.87, "band_gap_eV": 2.64, "gap_is_direct": true, "least_direct_gap_eV": 2.64, "density_g_per_cm3": 2.4, "volume_Å3_per_atom": 25.96, "magnetic_order": "none", "dimensions_of_bonding": 3, "is_polar": false, "nearest_neighbours_Å": {"Rb–H": 2.85, "Cs–H": 2.96, "K–H": 2.96}, "neighbours": {"Cs": "6 H (4 at 2.96 and 2 at 3.06 Å) [CsH₆ octahedron]", "Rb": "6 H (2 at 2.85 and 4 at 2.96 Å) [RbH₆ octahedron]", "K": "6 H (2 at 2.96 and 4 at 2.97 Å) [KH₆ octahedron]", "H1": "2 K at 2.96 Å, 2 Cs at 2.96 Å and 2 Rb at 2.96 Å", "H2": "1 Rb at 2.85 Å, 4 K at 2.97 Å and 1 Cs at 3.06 Å"}, "lowest_mixture_of_other_formulas": [{"formula": "KH", "space_group": "Fm-3m", "share_of_atoms": 0.5, "formation_energy_eV_per_atom": -0.309, "structure_is_from": "the Materials Project"}, {"formula": "CsH", "space_group": "Pm-3m", "share_of_atoms": 0.25, "formation_energy_eV_per_atom": -0.3, "structure_is_from": "the Materials Project"}, {"formula": "RbH", "space_group": "Fm-3m", "share_of_atoms": 0.25, "formation_energy_eV_per_atom": -0.279, "structure_is_from": "the Materials Project"}], "energy_above_that_mixture_meV_per_atom": 31}, "structure": {"cell": {"a": 5.927, "c": 11.826}, "sites": [["Cs", "2a", 0, 0, 0], ["Rb", "2b", 0, 0, 0.5], ["K", "4d", 0, 0.5, 0.25], ["H", "4c", 0, 0.5, 0], ["H", "4e", 0, 0, 0.2589]], "relaxed_in": "r²SCAN+rVV10", "before_relaxation": {"source": "a calculated one from the Alexandria database", "space_group": "I4/mmm", "cell": {"a": 5.96, "c": 11.891}, "sites": [["Cs", "2a", 0, 0, 0], ["Rb", "2b", 0, 0, 0.5], ["K", "4d", 0, 0.5, 0.25], ["H", "4c", 0, 0.5, 0], ["H", "4e", 0, 0, 0.2586]]}}, "notes_on_the_results": {"notes": ["The CsH in the mixture lies 7 meV per atom below a measured form, which is in space group Fm-3m (COD 9008622).", "No moments survive from a start with parallel spins.", "The band gap is direct, at the zone-boundary point k = (0.5, 0.5, 0). Here k is in the reciprocal axes of the conventional cell."], "on_the_method": {"known_error": "On compounds with a large volume per atom in our tests, it missed measured formation enthalpies by 0.06 eV per atom and volumes by 1.7% on average. Its competing phases and elements may have used any of our builds. Put on one zero, their energies agreed within 0.13 meV per atom in nine of ten, but about one magnetic run in fifty ended in another state."}}, "run_times": {"relaxation_and_ground_state": ["The learned potential PET-MAD, first guess at the structure, which DFT may not use (8 atoms): 8 s on 4 vCPUs (AMD EPYC).", "r²SCAN+rVV10 single point, 2 runs (8 atoms): 12 s (200 k-points) and 13 s (75 k-points, spin-polarised) on 4 vCPUs (Intel Xeon).", "r²SCAN+rVV10 relaxation (8 atoms, 75 k-points, 4 steps): 13 s on 4 vCPUs (Intel Xeon).", "r²SCAN+rVV10 single point with band energies, 3 runs (8 atoms, 75 k-points): from 6 s (bands at 10 k-points) to 12 s (bands at 51 k-points) on 4 vCPUs (Intel Xeon), summing to 28 s.", "Together these used 4.9 vCPU-minutes."]}}